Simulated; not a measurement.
{"formula": "Sc2MgFe", "space_group": "P4/mmm", "property": "electric field gradients and quadrupole couplings", "method": {"name": "r²SCAN", "program": "dft", "known_error": "In our tests on 74 crystals, none a known magnet or with a U, 83 quadrupole couplings lay typically 10% from the measured ones, but small ones can be far off, and in four salts with nearly degenerate d orbitals Fe's Mössbauer splittings were mostly 1.6 to 3 times too large."}, "notes": ["The gradients are for atoms at rest. Vzz is the tensor's principal value of largest size. A coupling is the size of eQVzz/h, for the isotope's tabulated quadrupole moment Q (Stone, IAEA, INDC(NDS)-0833, 2021).", "The gradients are those of the magnetic state, whose order, uneven filling of the orbitals or slight distortion can give a site a gradient or an asymmetry that the structure's symmetry forbids. Where it makes a site's atoms differ, the largest is given. An NQR line leaves out the hyperfine field of that order, which would split it.", "The remaining notes are on the crystal's structure and ground state.", "r²SCAN puts the magnetic metals Cr, Fe and Co too low in energy beside many of their compounds, so one that has been made can seem unstable, most of all where that element is among its competing phases.", "r²SCAN can give a metal moments that are too large, or that the real one lacks, and can choose the wrong order."], "caution": "Some of these results are doubtful; see the notes after them.", "structure": {"cell": {"a": 3.234, "c": 7.686}, "sites": [["Sc", "2g", 0, 0, 0.302], ["Mg", "1c", 0.5, 0.5, 0], ["Fe", "1d", 0.5, 0.5, 0.5]], "relaxed_in": "r²SCAN", "starting_structure": "a calculated one from the Alexandria database"}, "values": {"sites": {"Sc": {"Vzz_1e21_V_per_m2": 1.21, "asymmetry": 0.0, "Vzz_axis": "along c (towards a neighbouring Sc)", "isotope": "45Sc", "quadrupole_coupling_size_MHz": 6.46, "highest_NQR_line_MHz": 1.38}, "Mg": {"Vzz_1e21_V_per_m2": -0.46, "asymmetry": 0.0, "isotope": "25Mg", "quadrupole_coupling_size_MHz": 2.22, "highest_NQR_line_MHz": 0.665}, "Fe": {"Vzz_1e21_V_per_m2": 2.38, "asymmetry": 0.0}}}, "ground_state": {"method": "r²SCAN", "program": "dft", "energy_above_hull_meV_per_atom": 48, "magnetic_order": "ferromagnetic"}, "notes_on_the_results": {"notes": ["At Mg and Fe, a coarser mesh of k-points may change the gradient by up to a quarter, or by 0.04 × 10²¹ V/m² where it is small."]}, "run_times": {"this_property": ["r²SCAN single point with electric field gradients, 2 runs (4 atoms, spin-polarised): 47 s (4,732 k-points) and 94 s (12,500 k-points) on 16 vCPUs (AMD EPYC)."]}}